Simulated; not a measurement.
{"formula": "LaRhPtP", "space_group": "P4/nmm", "property": "electric field gradients and quadrupole couplings", "method": {"name": "r²SCAN", "program": "dft", "known_error": "In our tests on 74 crystals, 83 quadrupole couplings of various elements lay typically 10% from the measured ones, and within 25% four times in five, though small ones can be far off."}, "notes": ["The gradients are for atoms at rest. Vzz is the tensor's principal value of largest size. A coupling is the size of eQVzz/h, for the isotope's tabulated quadrupole moment Q (Stone, IAEA, INDC(NDS)-0833, 2021).", "Spin–orbit coupling is left out, which can move the gradients at and beside Pt. In our tests it moved some heavy elements' by next to nothing, and Bi's in Bi₂Se₃ by over half."], "caution": "Some of these results are doubtful; see the notes after them.", "values": {"sites": {"La": {"Vzz_1e21_V_per_m2": -2.21, "asymmetry": 0.0, "Vzz_axis": "along c (towards a neighbouring Pt)", "isotope": "139La", "quadrupole_coupling_size_MHz": 11.0, "highest_NQR_line_MHz": 2.36}, "Rh": {"Vzz_1e21_V_per_m2": -2.12, "asymmetry": 0.0}, "Pt": {"Vzz_1e21_V_per_m2": null}, "P": {"Vzz_1e21_V_per_m2": 0.79, "asymmetry": 0.0}}}, "structure": {"origin_choice": 2, "cell": {"a": 4.001, "c": 9.601}, "sites": [["La", "2c", 0.25, 0.25, 0.281], ["Rh", "2a", 0.75, 0.25, 0], ["Pt", "2c", 0.25, 0.25, 0.6103], ["P", "2c", 0.25, 0.25, 0.8648]], "relaxed_in": "r²SCAN", "starting_structure": "a calculated one from the Alexandria database"}, "ground_state": {"method": "r²SCAN", "program": "dft", "energy_above_hull_meV_per_atom": 107, "magnetic_order": "none"}, "notes_on_the_results": {"notes": ["In 10²¹ V/m², Vzz comes out as −30.8 (asymmetry 0.00) at Pt. That isn't given as a value, since it's what is left of large parts that cancel, on which our codes have disagreed.", "At Rh and P, a coarser mesh of k-points may change the gradient by up to a quarter, or by 0.04 × 10²¹ V/m² where it is small."]}, "run_times": {"this_property": ["r²SCAN single point with electric field gradients (8 atoms, 2,400 k-points): 18 s on 16 vCPUs (Intel Xeon).", "r²SCAN single point with electric field gradients (8 atoms, 1,210 k-points): 35 s on 4 vCPUs (Intel Xeon).", "Together these used 7.1 vCPU-minutes."]}}